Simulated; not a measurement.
{"material": "monolayer Sb₂Te₃ on Rh(110)", "family": "contacts to monolayer semiconductors", "design": {"channel": "Sb2Te3", "contact": "Rh", "face": "(110)"}, "system": "monolayer Sb₂Te₃ on Rh(110)", "channel": "Sb₂Te₃", "contact": "Rh", "contact_structure": "fcc", "contact_face": "(110)", "method": "One unstrained sheet on a slab of the contact, relaxed in r²SCAN+rVV10 by our DFT code, with 0.1 eV of Gaussian smearing, from a structure that the learned potential PET-MAD had chosen and relaxed. The free sheet's HSE06 band edges, with spin–orbit shifts from r²SCAN in VASP, are placed by the electrostatic potential at the sheet's innermost atoms. The values are the cells' weighted mean.", "check_against_measurements": {"summary": "Against published spectra of 18 monolayers on clean conductors (such as those of Bruix et al.), hole barriers were 0.20 eV off (root mean square, and 0.64 at worst), and the change from one channel to another 0.13 eV off, while three monolayer transistors' electron barriers (Xing et al. and Liu et al.) were 0.16 to 0.63 eV under the calculated ones. The change from one contact to another is much less sure: in those spectra it was 0.23 eV off, no better than predicting no change (0.20), and in devices, mostly of thicker flakes that were calculated as one sheet, it was 0.34 eV off against 0.42, a gain that rests on one laboratory's series, with only 5 of 14 large calculated changes measured at half their size or more. One more measured contact gave no result, as its relaxation didn't settle. A later comparison, with one spectrum each of MoSSe, WSSe, PtTe₂, phosphorene, arsenene and PbI₂ (such as that of Sakano et al.), was worse: their hole barriers were 0.38 eV off (0.73 for phosphorene), and a change of channel 0.41 eV, against 0.73 for predicting none. Beyond those, only the dichalcogenides of Mo and W, PtSe₂, InSe and GaSe were compared. The other properties, the metallic compounds and most of the other contacts weren't.", "properties": {"electron barrier": {"bar": "missed, with an error of 0.23 eV in a change of contact in spectra, against 0.20 for predicting no change, though it met the bar in devices and, over all the spectra, for a change of channel", "least_change_taken_as_resolved": "0.45 eV"}, "hole barrier": {"bar": "missed, with an error of 0.23 eV in a change of contact in spectra, against 0.20 for predicting no change, though it met the bar in devices and, over all the spectra, for a change of channel", "least_change_taken_as_resolved": "0.45 eV"}}, "failed": {"a barrier's change between two contacts, against spectra": "an error in a change of 0.23 eV, against a bar of 0.40 and 0.20 for predicting no change, though it beat that against devices"}}, "limits": "This is an ideal, clean and static contact to an undoped sheet, unlike a metal that is evaporated straight onto one. The free sheet's edges are moved rigidly, which leaves out the contact's screening of the gap and the mixing of their states. Barriers read from transistors can be far lower. Only pure Fe, Co and Ni have spin, and no charge density wave is looked for, though a contact's free top layer can relax into one. The sheet can shift one thin slab's work function by up to about 0.3 eV.", "caution": "Some of these results are doubtful; see the notes after them.", "definitions": "The electron barrier is the sheet's conduction edge less the Fermi level, and the hole barrier the Fermi level less its valence edge. The spacing is between the two facing planes of atoms. The work of separation parts the two without letting either relax.", "free_sheet": {"structure": "quintuple layer", "lattice_A": [4.263, 4.263], "ionisation_energy_eV": 5.16, "electron_affinity_eV": 4.426}, "values": {"electron_barrier_eV": -0.132, "hole_barrier_eV": 0.866, "work_function_of_slab_underside_eV": 4.558, "vacuum_level_change_on_adding_sheet_eV": -0.106, "rigid_work_of_separation_J_per_m2": 3.758, "spacing_between_outer_planes_A": 1.501}, "cells": [{"contact_thickness": "6 planes", "contact_strains": [-0.0051, -0.0252], "area_A2": 78.7, "weight": 0.5, "values": {"electron_barrier_eV": -0.141, "hole_barrier_eV": 0.875, "work_function_of_slab_underside_eV": 4.552, "vacuum_level_change_on_adding_sheet_eV": -0.111, "rigid_work_of_separation_J_per_m2": 3.737, "spacing_between_outer_planes_A": 1.509}, "largest_force_eV_per_A": 0.018, "structure_from_learned_potential": {"cell_A": [[0.0, 7.384, 0.0], [-10.658, -3.692, 0.0], [0.0, 0.0, 30.277]], "symbols": ["Sb", "Sb", "Te", "Te", "Te", "Sb", "Sb", "Te", "Te", "Te", "Sb", "Sb", "Te", "Te", "Te", "Sb", "Sb", "Te", "Te", "Te", "Sb", "Sb", "Te", "Te", "Te", "Rh", "Rh", "Rh", "Rh", "Rh", "Rh", "Rh", "Rh", "Rh", "Rh", "Rh", "Rh", "Rh", "Rh", "Rh", "Rh", "Rh", "Rh", "Rh", "Rh", "Rh", "Rh", "Rh", "Rh", "Rh", "Rh", "Rh", "Rh", "Rh", "Rh", "Rh", "Rh", "Rh", "Rh", "Rh", "Rh", "Rh", "Rh", "Rh", "Rh", "Rh", "Rh", "Rh", "Rh", "Rh", "Rh", "Rh", "Rh"], "positions_A": [[-18.34, -0.331, 17.964], [-18.386, 2.053, 21.566], [-16.094, 0.838, 19.42], [-18.268, -0.255, 23.277], [-18.498, 1.887, 15.576], [-13.815, -0.596, 16.784], [-14.025, 2.229, 21.47], [-11.994, 0.999, 19.649], [-14.122, -0.395, 23.162], [-15.111, 1.913, 15.194], [-16.298, 3.366, 17.961], [-16.262, 5.749, 21.565], [-14.097, 4.523, 19.397], [-16.383, 3.435, 23.271], [-16.137, 5.571, 15.572], [-10.161, -0.622, 16.816], [-9.974, 2.221, 21.485], [-7.883, 0.838, 19.423], [-9.876, -0.393, 23.16], [-8.877, 1.914, 15.188], [-11.995, 1.904, 15.49], [-12.001, 6.044, 21.433], [-9.888, 4.52, 19.38], [-11.999, 3.284, 23.233], [-11.971, 5.407, 14.981], [0.046, 3.823, 14.062], [0.024, -0.205, 13.813], [-2.704, 3.807, 14.061], [-2.692, -0.206, 13.843], [-5.354, 3.676, 13.694], [-5.328, 0.091, 13.675], [-7.99, 3.786, 13.68], [-7.964, -0.016, 13.687], [-9.312, 1.822, 12.258], [-9.342, -1.83, 12.308], [-1.336, 5.494, 12.3], [-1.335, 1.854, 12.346], [-4.009, 5.516, 12.265], [-3.984, 1.862, 12.307], [-6.656, -1.829, 12.291], [-6.665, 1.864, 12.296], [-7.994, 3.692, 11.004], [-7.994, 0.0, 11.004], [-10.658, -3.692, 11.004], [-10.658, 0.0, 11.004], [-2.665, 0.0, 11.004], [-2.665, 3.692, 11.004], [-5.329, 0.0, 11.004], [-5.329, 3.692, 11.004], [-6.661, -1.846, 9.613], [-6.661, 1.846, 9.613], [-9.326, -1.846, 9.613], [-9.326, 1.846, 9.613], [-1.332, 1.846, 9.613], [-1.332, 5.538, 9.613], [-3.997, 1.846, 9.613], [-3.997, 5.538, 9.613], [-5.329, 0.0, 8.231], [-5.329, 3.692, 8.231], [-7.994, 0.0, 8.231], [-7.994, 3.692, 8.231], [0.0, 3.692, 8.231], [0.0, 0.0, 8.231], [-2.665, 3.692, 8.231], [-2.665, 0.0, 8.231], [-3.997, 1.846, 7.0], [-3.997, 5.538, 7.0], [-6.661, 1.846, 7.0], [-6.661, -1.846, 7.0], [-9.326, 1.846, 7.0], [-9.326, -1.846, 7.0], [-1.332, 5.538, 7.0], [-1.332, 1.846, 7.0]]}, "structure_after_dft": {"cell_A": [[0.0, 7.384, 0.0], [-10.658, -3.692, 0.0], [0.0, 0.0, 30.277]], "symbols": ["Sb", "Sb", "Te", "Te", "Te", "Sb", "Sb", "Te", "Te", "Te", "Sb", "Sb", "Te", "Te", "Te", "Sb", "Sb", "Te", "Te", "Te", "Sb", "Sb", "Te", "Te", "Te", "Rh", "Rh", "Rh", "Rh", "Rh", "Rh", "Rh", "Rh", "Rh", "Rh", "Rh", "Rh", "Rh", "Rh", "Rh", "Rh", "Rh", "Rh", "Rh", "Rh", "Rh", "Rh", "Rh", "Rh", "Rh", "Rh", "Rh", "Rh", "Rh", "Rh", "Rh", "Rh", "Rh", "Rh", "Rh", "Rh", "Rh", "Rh", "Rh", "Rh", "Rh", "Rh", "Rh", "Rh", "Rh", "Rh", "Rh", "Rh"], "positions_A": [[-18.373, -0.366, 17.964], [-18.402, 1.956, 21.52], [-16.167, 0.772, 19.457], [-18.315, -0.394, 23.184], [-18.496, 1.898, 15.62], [-13.845, -0.506, 16.708], [-13.999, 2.162, 21.433], [-11.992, 0.904, 19.608], [-14.134, -0.433, 23.123], [-15.094, 1.915, 15.118], [-16.268, 3.324, 17.964], [-16.241, 5.648, 21.518], [-14.074, 4.472, 19.399], [-16.329, 3.297, 23.183], [-16.143, 5.587, 15.62], [-10.135, -0.507, 16.718], [-9.985, 2.16, 21.436], [-7.822, 0.77, 19.447], [-9.853, -0.43, 23.125], [-8.886, 1.916, 15.12], [-11.991, 1.916, 15.401], [-11.992, 6.01, 21.428], [-9.913, 4.471, 19.392], [-11.991, 3.261, 23.178], [-11.988, 5.385, 15.021], [0.05, 3.765, 14.014], [0.032, -0.149, 13.779], [-2.714, 3.76, 14.013], [-2.695, -0.148, 13.779], [-5.374, 3.662, 13.68], [-5.339, 0.13, 13.688], [-7.984, 3.823, 13.689], [-7.948, -0.03, 13.68], [-9.321, 1.824, 12.28], [-9.344, -1.827, 12.337], [-1.333, 5.496, 12.306], [-1.333, 1.861, 12.343], [-4.002, 5.516, 12.281], [-3.979, 1.865, 12.337], [-6.659, -1.825, 12.304], [-6.664, 1.866, 12.305], [-7.994, 3.692, 11.016], [-7.994, 0.0, 11.016], [-10.658, -3.692, 11.016], [-10.658, 0.0, 11.016], [-2.665, 0.0, 11.016], [-2.665, 3.692, 11.016], [-5.329, 0.0, 11.016], [-5.329, 3.692, 11.016], [-6.661, -1.846, 9.63], [-6.661, 1.846, 9.63], [-9.326, -1.846, 9.63], [-9.326, 1.846, 9.63], [-1.332, 1.846, 9.63], [-1.332, 5.538, 9.63], [-3.997, 1.846, 9.63], [-3.997, 5.538, 9.63], [-5.329, 0.0, 8.261], [-5.329, 3.692, 8.261], [-7.994, 0.0, 8.261], [-7.994, 3.692, 8.261], [0.0, 3.692, 8.261], [0.0, 0.0, 8.261], [-2.665, 3.692, 8.261], [-2.665, 0.0, 8.261], [-3.997, 1.846, 7.037], [-3.997, 5.538, 7.037], [-6.661, 1.846, 7.037], [-6.661, -1.846, 7.037], [-9.326, 1.846, 7.037], [-9.326, -1.846, 7.037], [-1.332, 5.538, 7.037], [-1.332, 1.846, 7.037]]}}, {"contact_thickness": "7 planes", "contact_strains": [-0.0051, -0.0252], "area_A2": 78.7, "weight": 0.5, "values": {"electron_barrier_eV": -0.124, "hole_barrier_eV": 0.858, "work_function_of_slab_underside_eV": 4.563, "vacuum_level_change_on_adding_sheet_eV": -0.101, "rigid_work_of_separation_J_per_m2": 3.779, "spacing_between_outer_planes_A": 1.493}, "largest_force_eV_per_A": 0.005, "structure_from_learned_potential": {"cell_A": [[0.0, 7.384, 0.0], [-10.658, -3.692, 0.0], [0.0, 0.0, 31.666]], "symbols": ["Sb", "Sb", "Te", "Te", "Te", "Sb", "Sb", "Te", "Te", "Te", "Sb", "Sb", "Te", "Te", "Te", "Sb", "Sb", "Te", "Te", "Te", "Sb", "Sb", "Te", "Te", "Te", "Rh", "Rh", "Rh", "Rh", "Rh", "Rh", "Rh", "Rh", "Rh", "Rh", "Rh", "Rh", "Rh", "Rh", "Rh", "Rh", "Rh", "Rh", "Rh", "Rh", "Rh", "Rh", "Rh", "Rh", "Rh", "Rh", "Rh", "Rh", "Rh", "Rh", "Rh", "Rh", "Rh", "Rh", "Rh", "Rh", "Rh", "Rh", "Rh", "Rh", "Rh", "Rh", "Rh", "Rh", "Rh", "Rh", "Rh", "Rh", "Rh", "Rh", "Rh", "Rh", "Rh", "Rh", "Rh", "Rh"], "positions_A": [[-18.357, -0.344, 19.358], [-18.409, 2.022, 22.959], [-16.114, 0.816, 20.809], [-18.287, -0.288, 24.666], [-18.512, 1.887, 16.955], [-13.804, -0.583, 18.159], [-14.039, 2.232, 22.855], [-12.002, 1.018, 21.013], [-14.121, -0.403, 24.541], [-15.135, 1.909, 16.552], [-16.301, 3.357, 19.359], [-16.259, 5.723, 22.956], [-14.109, 4.533, 20.791], [-16.381, 3.404, 24.658], [-16.128, 5.58, 16.959], [-10.184, -0.613, 18.168], [-9.983, 2.226, 22.868], [-7.886, 0.814, 20.812], [-9.894, -0.409, 24.543], [-8.86, 1.905, 16.556], [-11.996, 1.91, 16.892], [-12.007, 6.076, 22.792], [-9.892, 4.522, 20.786], [-12.01, 3.285, 24.604], [-11.995, 5.42, 16.322], [0.045, 3.84, 15.456], [0.022, -0.22, 15.221], [-2.712, 3.844, 15.451], [-2.691, -0.216, 15.22], [-5.359, 3.667, 15.064], [-5.331, 0.106, 15.06], [-7.99, 3.793, 15.062], [-7.965, -0.023, 15.065], [-9.309, 1.824, 13.64], [-9.338, -1.83, 13.686], [-1.332, 5.494, 13.671], [-1.328, 1.858, 13.718], [-4.012, 5.516, 13.639], [-3.981, 1.864, 13.684], [-6.649, -1.828, 13.672], [-6.671, 1.865, 13.669], [-7.994, 3.692, 12.334], [-7.994, 0.0, 12.334], [-10.658, -3.692, 12.334], [-10.658, 0.0, 12.334], [-2.665, 0.0, 12.334], [-2.665, 3.692, 12.334], [-5.329, 0.0, 12.334], [-5.329, 3.692, 12.334], [-6.661, -1.846, 11.0], [-6.661, 1.846, 11.0], [-9.326, -1.846, 11.0], [-9.326, 1.846, 11.0], [-1.332, 1.846, 11.0], [-1.332, 5.538, 11.0], [-3.997, 1.846, 11.0], [-3.997, 5.538, 11.0], [-5.329, 0.0, 9.616], [-5.329, 3.692, 9.616], [-7.994, 0.0, 9.616], [-7.994, 3.692, 9.616], [0.0, 3.692, 9.616], [0.0, 0.0, 9.616], [-2.665, 3.692, 9.616], [-2.665, 0.0, 9.616], [-3.997, 1.846, 8.244], [-3.997, 5.538, 8.244], [-6.661, 1.846, 8.244], [-6.661, -1.846, 8.244], [-9.326, 1.846, 8.244], [-9.326, -1.846, 8.244], [-1.332, 5.538, 8.244], [-1.332, 1.846, 8.244], [-2.665, 3.692, 7.0], [-2.665, 0.0, 7.0], [-5.329, 3.692, 7.0], [-5.329, 0.0, 7.0], [-7.994, 3.692, 7.0], [-7.994, 0.0, 7.0], [0.0, 0.0, 7.0], [0.0, 3.692, 7.0]]}, "structure_after_dft": {"cell_A": [[0.0, 7.384, 0.0], [-10.658, -3.692, 0.0], [0.0, 0.0, 31.666]], "symbols": ["Sb", "Sb", "Te", "Te", "Te", "Sb", "Sb", "Te", "Te", "Te", "Sb", "Sb", "Te", "Te", "Te", "Sb", "Sb", "Te", "Te", "Te", "Sb", "Sb", "Te", "Te", "Te", "Rh", "Rh", "Rh", "Rh", "Rh", "Rh", "Rh", "Rh", "Rh", "Rh", "Rh", "Rh", "Rh", "Rh", "Rh", "Rh", "Rh", "Rh", "Rh", "Rh", "Rh", "Rh", "Rh", "Rh", "Rh", "Rh", "Rh", "Rh", "Rh", "Rh", "Rh", "Rh", "Rh", "Rh", "Rh", "Rh", "Rh", "Rh", "Rh", "Rh", "Rh", "Rh", "Rh", "Rh", "Rh", "Rh", "Rh", "Rh", "Rh", "Rh", "Rh", "Rh", "Rh", "Rh", "Rh", "Rh"], "positions_A": [[-18.384, -0.402, 19.313], [-18.407, 1.91, 22.871], [-16.173, 0.725, 20.802], [-18.321, -0.446, 24.532], [-18.478, 1.883, 17.002], [-13.876, -0.527, 18.094], [-14.001, 2.114, 22.786], [-11.994, 0.849, 20.958], [-14.137, -0.479, 24.48], [-15.078, 1.911, 16.459], [-16.263, 3.289, 19.312], [-16.241, 5.602, 22.871], [-14.067, 4.427, 20.756], [-16.325, 3.245, 24.531], [-16.163, 5.574, 17.004], [-10.107, -0.527, 18.094], [-9.988, 2.113, 22.787], [-7.817, 0.724, 20.8], [-9.852, -0.479, 24.481], [-8.904, 1.912, 16.459], [-11.991, 1.935, 16.742], [-11.995, 5.961, 22.786], [-9.922, 4.426, 20.755], [-11.995, 3.209, 24.534], [-11.992, 5.389, 16.401], [0.052, 3.75, 15.414], [0.034, -0.114, 15.138], [-2.717, 3.75, 15.414], [-2.698, -0.115, 15.139], [-5.373, 3.644, 15.068], [-5.345, 0.131, 15.07], [-7.979, 3.824, 15.069], [-7.95, -0.047, 15.067], [-9.322, 1.818, 13.665], [-9.341, -1.821, 13.713], [-1.332, 5.489, 13.692], [-1.332, 1.872, 13.708], [-4.002, 5.51, 13.665], [-3.982, 1.871, 13.712], [-6.655, -1.825, 13.682], [-6.668, 1.868, 13.682], [-7.994, 3.692, 12.346], [-7.994, 0.0, 12.346], [-10.658, -3.692, 12.346], [-10.658, 0.0, 12.346], [-2.665, 0.0, 12.346], [-2.665, 3.692, 12.346], [-5.329, 0.0, 12.346], [-5.329, 3.692, 12.346], [-6.661, -1.846, 11.021], [-6.661, 1.846, 11.021], [-9.326, -1.846, 11.021], [-9.326, 1.846, 11.021], [-1.332, 1.846, 11.021], [-1.332, 5.538, 11.021], [-3.997, 1.846, 11.021], [-3.997, 5.538, 11.021], [-5.329, 0.0, 9.644], [-5.329, 3.692, 9.644], [-7.994, 0.0, 9.644], [-7.994, 3.692, 9.644], [0.0, 3.692, 9.644], [0.0, 0.0, 9.644], [-2.665, 3.692, 9.644], [-2.665, 0.0, 9.644], [-3.997, 1.846, 8.287], [-3.997, 5.538, 8.287], [-6.661, 1.846, 8.287], [-6.661, -1.846, 8.287], [-9.326, 1.846, 8.287], [-9.326, -1.846, 8.287], [-1.332, 5.538, 8.287], [-1.332, 1.846, 8.287], [-2.665, 3.692, 7.048], [-2.665, 0.0, 7.048], [-5.329, 3.692, 7.048], [-5.329, 0.0, 7.048], [-7.994, 3.692, 7.048], [-7.994, 0.0, 7.048], [0.0, 0.0, 7.048], [0.0, 3.692, 7.048]]}}], "notes_on_the_results": {"notes": ["in the first cell, the atoms of the sheet's lowest plane lie from 1.23 to 1.83 Å over the contact's top plane, and the barriers are means over places that differ by up to 0.51 eV", "in the second cell, the atoms of the sheet's lowest plane lie from 1.23 to 1.83 Å over the contact's top plane, and the barriers are means over places that differ by up to 0.51 eV", "in the slab's own method the sheet's conduction edge lies at +0.10 eV from the Fermi level, so with 0.1 eV of smearing electrons enter that band and hold the Fermi level there; the electron barrier uses HSE06's edge with its spin–orbit shift, which lies at −0.23 eV from that one", "a negative electron barrier means that there is none, and its size is overstated, by up to 0.23 eV, since in the slab's own method, which has no spin–orbit coupling, that band begins to fill so much later", "a bond in the sheet has changed by over 10%, so the barriers only say where the free sheet's edges would lie"]}, "run_times": ["starting structure from the learned potential PET-MAD, 2 runs (73 to 81 atoms): 118 to 130 s each on 16 vCPUs (AMD EPYC).", "r²SCAN+rVV10 relaxation in our DFT code, 2 runs (73 to 81 atoms): 996 to 1,212 s each on 16 vCPUs (AMD EPYC).", "r²SCAN+rVV10 single point in our DFT code, 2 runs (73 to 81 atoms): 144 to 183 s each on 60 vCPUs (AMD EPYC).", "r²SCAN+rVV10 single points on the whole and its two parts in our DFT code, 2 runs (73 to 81 atoms): 277 to 325 s each on 16 vCPUs (AMD EPYC)."]}